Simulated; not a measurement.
{"formula": "LiBaNb2O6F", "space_group": "I-4m2", "property": "spin–orbit splittings at the band edges", "method": {"name": "r²SCAN with spin–orbit coupling", "program": "dft", "known_error": "In our tests on 11 semiconductors with no atom heavier than tellurium, r²SCAN's split-off energies were typically 5% under the measured ones (in Carrier and Wei, arXiv:cond-mat/0403409), while its gaps are usually too narrow, and its spin splittings have had only one test against measurement (Sakano et al., arXiv:1205.3005)."}, "notes": ["The bands, and so the gap, were made self-consistent with spin–orbit coupling, with no atom moved.", "Coordinates of k are in the reciprocal axes of the conventional cell.", "The remaining notes are on the crystal's structure and ground state.", "The gap in r²SCAN is typically 20 to 30% too narrow, by our tests."], "values": {"r²SCAN_gap_without_the_coupling_eV": 2.35, "r²SCAN_gap_with_the_coupling_eV": 2.35, "valence_top_at": "zone-boundary point k = (0.5, 0.5, 0.5)", "conduction_bottom_at": "Γ", "valence_spin_splitting_meV": 0, "conduction_spin_splitting_meV": 0, "conduction_spin_splitting_coefficient_α_eV_Å": "under 0.05"}, "structure": {"cell": {"a": 3.854, "c": 20.841}, "sites": [["Li", "2a", 0, 0, 0], ["Ba", "2c", 0, 0.5, 0.25], ["Nb", "4f", 0, 0.5, 0.6261], ["O", "4e", 0, 0, 0.149], ["O", "4e", 0, 0, 0.3489], ["O", "4f", 0, 0.5, 0.5415], ["F", "2d", 0, 0.5, 0.75]], "relaxed_in": "r²SCAN", "starting_structure": "a calculated one from the Alexandria database"}, "ground_state": {"method": "r²SCAN", "program": "dft", "energy_above_hull_meV_per_atom": 46, "magnetic_order": "none"}, "notes_on_the_results": {"notes": ["Without the coupling, neither edge is a threefold level that lies clear of the other bands, so no split-off energy is given.", "Spins at the valence edge: the band's two branches lie within 1 meV of each other. The edge is a valley away from the k-points at which time reversal makes them meet, so it has no linear coefficient.", "Spins at the conduction edge: the band's two branches lie within 1 meV of each other. Near Γ they have no splitting that is linear in k, or one with a coefficient under 0.05 eV Å."]}, "run_times": {"this_property": ["r²SCAN+SOC single point with band energies (11 atoms, 72 k-points, with a search for the band edges over many further k-points): 24 s on 16 vCPUs (Intel Xeon)."]}}